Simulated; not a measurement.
{"formula": "La4RuPd3", "space_group": "Pmm2", "property": "optical response and colour of a metal", "method": {"name": "r²SCAN", "program": "dft", "known_error": "In our tests on 21 metals, its reflectance near 633 nm missed the measured one by 4 percentage points in the median, but by 19 to 28 in copper, TiN and AuAl₂, and in an earlier test by 38 in VN."}, "notes": ["The spectrum is that of independent particles, without local fields or spin–orbit coupling. The free electrons' damping isn't calculated, but taken as 0.1 eV. The transitions between bands are smeared by 0.1 eV, and their lifetimes, which would smooth peaks and dips, are left out.", "A reflectance is a flat surface's at normal incidence, and the colour is that of its mirror reflection in daylight. They and ε are means over polarisations. The film is free-standing and has that mean ε, and the sunlight is AM1.5G. The sphere is far smaller than the wavelength, and a value for a range is a mean over photon energy.", "r²SCAN misplaces the f levels of La, so the transitions from or to them are unreliable.", "The lowest plasmon is taken as the first energy at which ε₁ rises through zero with an ε₂ under 2, or under 5 if that zero is sharp. The strongest peak of energy loss can lie far higher. Over 8 eV ε₁ often grazes zero, so the plasmon can be many eV wide, and another zero could have counted. Its energy hasn't been tested against measurement."], "structure": {"cell": {"a": 3.958, "b": 4.666, "c": 10.813}, "sites": [["La", "1a", 0, 0, 0], ["La", "1b", 0, 0.5, 0.2908], ["La", "1c", 0.5, 0, 0.5337], ["La", "1d", 0.5, 0.5, 0.7977], ["Ru", "1a", 0, 0, 0.7723], ["Pd", "1b", 0, 0.5, 0.5744], ["Pd", "1c", 0.5, 0, 0.2442], ["Pd", "1d", 0.5, 0.5, 0.0791]], "relaxed_in": "r²SCAN", "starting_structure": "a calculated one from the Alexandria database"}, "values": {"unscreened_plasma_energy_of_free_electrons_eV": 3.63, "least_unscreened_plasma_energy_over_polarisations_eV": 3.15, "polarisation_of_plasmon_and_onset": "along b", "lowest_plasmon_eV": 10.7, "interband_onset_eV": null, "reflectance_percent": {"450 nm": 47, "550 nm": 52, "633 nm": 53, "650 nm": 53}, "permittivity_at_633_nm": {"ε1": 0.85, "ε2": 20}, "interband_ε2": {"0.5 eV": 36, "0.75 eV": 36, "1 eV": 28, "1.25 eV": 25, "1.5 eV": 23, "2 eV": 20, "3 eV": 13, "5 eV": 7.8}, "colour_CIELAB": {"L*": 77, "a*": 0, "b*": 5, "C*": 5}, "sunlight_absorbed_by_an_opaque_piece_percent": 45, "daylight_through_a_10_nm_film_percent": 25, "width_of_hyperbolic_range_eV": 0.0, "absorption_of_a_small_sphere_in_water_um2_per_um3": {"400 to 700 nm": 16, "700 to 1350 nm": 5.7}, "mean_interband_ε2_from_800_to_2500_nm": 29}, "ground_state": {"method": "r²SCAN", "program": "dft", "energy_above_hull_meV_per_atom": 2, "magnetic_order": "none"}, "notes_on_the_results": {"notes": ["The free electrons' plasma energy is 3.63 eV (3.7 along a, 4.0 along b and 3.1 along c). The plasmon is given for light polarised along b, where the crystal conducts best. That polarisation's ε₁ first rises through zero at 1.80 eV, but with an ε₂ of 16 that is too damped to count as a plasmon. The lowest zero that is sharp, or has little loss, is the plasmon at 10.70 eV.", "For light polarised along b, the ε₂ of the transitions between bands is already over 1 at 0.3 eV, the lowest energy that is looked at, so no onset is given. A clear window, in which it stays under 1 just above the plasmon, is looked for only where the plasmon lies under 5 eV.", "At 633 nm, depending on the polarisation, it reflects 53% along a, 49% along b and 56% along c, a contrast of 7 points.", "The absorption of a small sphere of it in water has no strong, clear peak between 0.5 and 5 eV, but rises to 68 μm² per μm³ by 5 eV. The sphere's plasmon needs ε₁ near −3.5 and a small ε₂.", "From 0.87 eV to 1.80 eV, ε₁ is negative for one polarisation and positive for another, and that is the widest of several such stretches. But to count as hyperbolic it has to be larger in size than ε₂ in both, and no such range is 0.05 eV wide. Within that stretch it comes nearest at 1.40 eV, where ε is −0.36 + 23i along a, −5.9 + 22i along b and 12 + 28i along c."]}, "run_times": {"this_property": ["r²SCAN single point with independent-particle optics (8 atoms, 288 k-points, 124 empty bands): 68 min on 4 vCPUs (AMD EPYC)."]}}